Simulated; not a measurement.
{"formula": "WSe2", "space_group": "P6_3mc", "property": "relaxed structure and formation energy", "method": {"name": "r²SCAN+rVV10", "program": "our DFT code", "known_error": "On layered crystals in our tests, it missed measured formation enthalpies by 0.08 eV per atom and volumes by 1.9% on average. Its competing phases and elements may have used one too. Put on one zero, their energies agreed within 0.13 meV per atom in nine of ten, but about one magnetic run in fifty ended in another state."}, "notes": ["A learned potential took the relaxation's first steps, and DFT finished it. No distortion of lower symmetry was looked for, except any that an order of spins or orbitals brings, so the crystal may be unstable against one.", "The values with spin–orbit coupling rest on a further run, with no atom moved. All the others leave it out. In our tests on six compounds, our DFT code and VASP differed by 0.01 eV per atom on average in the coupling's effect on the formation energy.", "The hull is built from a list of measured and predicted phases of these elements, in the same method. Most of those were relaxed by a learned potential and then loosely by DFT, which in a few left the potential's cell as it was.", "In our tests the cohesive energies of 22 transition metals missed by 0.4 eV per atom on average, and a compound carries its elements' errors in proportion.", "A label such as W1 counts that element's sites, in the structure's order.", "The formation energy is relative to bcc W and trigonal Se.", "The list of phases keeps few compounds that are far from stable, so others may well be bound, and the lowest mixture would then be lower.", "The gap in r²SCAN+rVV10 is typically 20 to 30% too narrow, by our tests."], "values": {"formation_energy_eV_per_atom": -0.609, "energy_above_hull_meV_per_atom": 5, "cohesive_energy_eV_per_atom": 5.21, "band_gap_eV": 1.19, "gap_is_direct": false, "least_direct_gap_eV": 1.65, "density_g_per_cm3": 9.07, "volume_Å3_per_atom": 20.86, "magnetic_order": "none", "formation_energy_with_spin_orbit_eV_per_atom": -0.584, "band_gap_with_spin_orbit_eV": 1.1, "least_direct_gap_with_spin_orbit_eV": 1.36, "dimensions_of_bonding": 2, "is_polar": true, "nearest_neighbours_Å": {"W–Se": 2.53}, "neighbours": {"W1": "6 Se at 2.53 Å and 6 W at 3.30 Å [WSe₆ trigonal prism]", "W2": "6 Se at 2.53 Å and 6 W at 3.30 Å [WSe₆ trigonal prism]", "Se1": "3 W at 2.53 Å", "Se2": "3 W at 2.53 Å", "Se3": "3 W at 2.53 Å", "Se4": "3 W at 2.53 Å"}, "lowest_mixture_of_other_formulas": [{"formula": "Se", "share_of_atoms": 0.667}, {"formula": "W", "share_of_atoms": 0.333}], "energy_above_that_mixture_meV_per_atom": -609}, "measured": ["Measured on WSe2 (2H, P63/mmc): band gap 1.3 eV (time-resolved ARPES).", "Measured on WSe2 (2H): band gap 1.2 eV (indirect, bulk, approximate).", "Measured on WSe2 (P63/mmc): cohesive energy 5.13 eV per atom (heats of formation).", "Measured on WSe2 (hexagonal, P63/mmc): density 9.2 g/cm³ (298 K).", "Measured on WSe2 (hexagonal, P63/mmc): density 9 g/cm³.", "Measured on WSe2 (P63/mmc): density 9.2 g/cm³.", "Measured on WSe2 (P63/mmc): formation enthalpy -185.3 kJ/mol, or -0.6402 eV/atom (298 K).", "Measured on WSe2 (P63/mmc): formation enthalpy -185.3 kJ/mol (298 K).", "Measured on WSe2 (P63/mmc): formation enthalpy -190.2 kJ/mol (298.15 K, third-law evaluation of vapour pressures at 1173-1423 K, uncertainty 10 kJ/mol, Knudsen effusion).", "Measured on WSe2 (P63/mmc): smallest direct gap 1.69 eV (as the energy of the A exciton, extrapolated to 0 K, by reflectance contrast spectroscopy, on a flake 20 nm thick).", "Measured on WSe2 (2H, P63/mmc): smallest direct gap 1.71 eV (77 K, A exciton transition energy, exciton binding not added).", "Measured on WSe2 (P63/mmc): smallest direct gap 1.62 eV (300 K, piezoreflectance).", "Measured on WSe2 (P63/mmc): volume 20.15 Å³/atom (diffraction).", "Measured on WSe2 (P63/mmc): volume 20.26 Å³/atom (diffraction)."], "structure": {"cell": {"a": 3.303, "c": 26.5}, "sites": [["W", "2b", "1/3", "2/3", 0], ["W", "2b", "1/3", "2/3", 0.2517], ["Se", "2a", 0, 0, 0.0628], ["Se", "2a", 0, 0, 0.4372], ["Se", "2b", "1/3", "2/3", 0.6889], ["Se", "2b", "1/3", "2/3", 0.8145]], "relaxed_in": "r²SCAN+rVV10", "before_relaxation": {"source": "a calculated one from the Open Quantum Materials Database", "space_group": "P6_3mc", "cell": {"a": 3.324, "c": 27.446}, "sites": [["W", "2b", "1/3", "2/3", 0], ["W", "2b", "1/3", "2/3", 0.254], ["Se", "2a", 0, 0, 0.0612], ["Se", "2a", 0, 0, 0.4388], ["Se", "2b", "1/3", "2/3", 0.6929], ["Se", "2b", "1/3", "2/3", 0.8152]]}}, "notes_on_the_results": {"notes": ["Through its 6 Se, each W shares edges with 6 W.", "The strongest bonds, judged by their lengths, form layers, and the shortest contact between those is Se–Se at 3.77 Å.", "The crystal lies 5 meV per atom above another structure of this formula, a measured one (COD 9012193) in space group P6_3/mmc. That structure has a formation energy of −0.614 eV per atom and 20.7 Å³ per atom, and is listed with 6 atoms in its primitive cell. On its own mesh of k-points, that structure's gap is 1.1 eV in r²SCAN+rVV10.", "No moments survive from a start with parallel spins.", "The band gap is indirect, from Γ to a point near k = (0.18, 0.18, 0). The least direct gap lies at K. Here k is in the reciprocal axes of the conventional cell."]}, "run_times": {"relaxation_and_ground_state": ["The learned potential PET-MAD, first guess at the structure, which DFT may not use (12 atoms): 15 s on 4 vCPUs (AMD EPYC).", "Our DFT code, r²SCAN+rVV10 single point, 2 runs (12 atoms): 10 s (36 k-points) and 24 s (49 k-points, spin-polarised) on 4 vCPUs (AMD EPYC).", "Our DFT code, r²SCAN+rVV10 relaxation (12 atoms, 49 k-points, 6 steps): 25 s on 4 vCPUs (AMD EPYC).", "Our DFT code, r²SCAN+rVV10 relaxation (12 atoms, 242 k-points, 2 steps): 12 s on 16 vCPUs (AMD EPYC).", "Our DFT code, r²SCAN+rVV10 single point with band energies, 2 runs (12 atoms, 49 k-points): 18 s (bands at 18 k-points) and 31 s (bands at 47 k-points) on 4 vCPUs (AMD EPYC).", "Our DFT code, r²SCAN+rVV10+SOC single point with band energies (12 atoms, 36 k-points, bands at 10 k-points): 19 s on 16 vCPUs (AMD EPYC).", "Together these used 16 vCPU-minutes."]}}